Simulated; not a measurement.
{"material": "amorphous La₇₈Ta₁₄Zr₈ oxide", "nominal_atomic_percent": {"La": 29.1, "O": 62.69, "Ta": 5.22, "Zr": 2.99}, "how_its_cells_were_made": "The learned potential PET-MAD-S 1.6 cooled 6 melts of about 99 atoms (starting temperature 3600 to 4400 K) at 84 to 250 K/ps, with its pressure corrected to DFT's, to 45% of their starting temperature, and then to 300 K in a few ps. VASP, in r²SCAN+rVV10 without spin, then relaxed each glass's atoms and volume at 0 K. Springs kept the hot anions from pairing. So fast a quench leaves more disorder than a real glass has, and the composition may really crystallise or unmix.", "cells": 6, "density": {"method": "The volume that VASP's r²SCAN+rVV10 gave after the learned potential's quench.", "known_error": "It was 4% from the measured density (root mean square) in 45 oxide glasses and dense films.", "g_per_cm3": 6.46}, "thermal_conductivity": {"method": "Calculated by the harmonic theory of Allen and Feldman, in r²SCAN+rVV10 without spin, by our plane-wave PAW DFT code. That relaxed each cell's atoms again at its volume, to 0.003 eV/Å, and found its force constants by perturbation theory, at 500 eV and Γ. They were interpolated to 4×4×4 wavevectors, with the long-ranged forces of the Born charges. A mode's diffusivity sums its couplings to the others by the heat flux, and we gave that sum's delta function a Gaussian's standard deviation of 0.85 to 0.87 meV, which is four spacings of the lower half of the modes. The modes have Bose–Einstein statistics, and the structure is frozen at every temperature. Anharmonicity, the long free paths of sound waves, any electrons' heat and a film's interfaces are left out.", "known_error": "It usually reads low, and it failed its check on films. For about 55 bulk oxide glasses at room temperature, it gave a median 0.8 of the measured value, and 0.65 to 1.1 for eight in ten. About a quarter of those were measured as diffusivities, which we multiplied by our own heat capacities. For 19 oxide and nitride films the median was 0.8 too, but that range was 0.5 to 1.6, and it predicted the changes between one laboratory's films no better than assuming none. In–Zn and In–Ga–Zn oxides read 0.45 to 0.75, and no oxide of Hf or Zr could be checked. Other temperatures are nearly unchecked, and the cold values can be much lower still, as Si₃N₄'s was at 100 K.", "numerical_tests": "In tests on three to fourteen oxide cells each, other k-points, a higher cutoff or HSE06 moved the value at 300 K by under 2%. Twice the atoms moved Al₂O₃'s by 2%, and SiO₂'s by −1 ± 8%. VASP's force constants, with our own sum, agreed within 3% in two cells.", "cautions": ["Some of these results are doubtful; see the notes after them."], "at_300_k_w_per_m_k": 0.713, "its_standard_error_over_the_cells": 0.009, "by_cell_at_300_k_w_per_m_k": {"1": 0.749, "2": 0.726, "3": 0.702, "4": 0.687, "5": 0.695, "6": 0.718}, "thermal_diffusivity_at_300_k_mm2_per_s": 0.334, "by_temperature_w_per_m_k": {"100 K": 0.408, "150 K": 0.535, "200 K": 0.619, "250 K": 0.675, "300 K": 0.713, "400 K": 0.757, "500 K": 0.781, "600 K": 0.795}, "notes_on_the_results": {"cautions": ["In cell 2, some interpolated modes away from Γ are imaginary, and are left out."]}}, "minimum_thermal_conductivity": {"method": "Cahill and Pohl's formula, for comparison, with the speeds of sound from Voigt's averages of VASP's r²SCAN+rVV10 elastic constants. For those a learned potential proposed how the ions follow a strain.", "known_error": "For about 75 oxides and nitrides, the value at 300 K was a median 1.0 times the measured one, and 0.7 to 1.6 for eight in ten. Such cells' Young's moduli average about a fifth under the measured ones, so the speeds are probably a tenth low.", "longitudinal_and_transverse_speeds_km_per_s": [4.51, 2.24], "at_300_k_w_per_m_k": 0.73, "at_high_temperature_w_per_m_k": 0.78}, "thermodynamics": {"method": "Our harmonic sums over the same r²SCAN+rVV10 modes of our DFT code, at constant volume.", "known_error": "They weren't checked against measurements. They leave out anharmonicity, expansion, the glass transition and the configurational entropy.", "heat_capacity_j_per_g_k": {"100 K": 0.165, "150 K": 0.232, "200 K": 0.278, "250 K": 0.309, "300 K": 0.33, "400 K": 0.356, "500 K": 0.37, "600 K": 0.378}, "vibrational_entropy_at_300_k_j_per_k_and_mole_of_atoms": 25.2, "zero_point_energy_mev_per_atom": 53.5}, "vibrations": {"method": "Our sums over the same harmonic r²SCAN+rVV10 modes and Allen–Feldman diffusivities of our DFT code, with the cells pooled. A participation ratio is 1 where all atoms share a mode's energy equally.", "known_error": "They weren't checked against measurements. In four cells of various glasses, VASP's wavenumbers agreed within about 5 cm⁻¹ (root mean square). So small a cell describes the lowest band poorly, and overstates a localised mode's participation ratio.", "columns": ["per cent of the modes", "their mean diffusivity in mm²/s", "per cent of the conductivity at 300 K", "their mean participation ratio at Γ", "per cent of the infrared intensity at Γ, by the Born charges of every cell"], "by_wavenumber_per_cm": {"0 to 50": [3.4, 0.684, 8.4, 0.24, 0.4], "50 to 100": [11.6, 0.465, 19.2, 0.27, 1.8], "100 to 150": [12.9, 0.383, 17.3, 0.32, 4.5], "150 to 200": [11.0, 0.295, 11.0, 0.38, 7.9], "200 to 250": [9.5, 0.234, 7.3, 0.39, 13.3], "250 to 300": [9.5, 0.264, 7.8, 0.35, 21.0], "300 to 350": [9.4, 0.299, 8.3, 0.35, 20.7], "350 to 400": [7.7, 0.278, 5.9, 0.32, 7.3], "400 to 450": [5.5, 0.26, 3.7, 0.29, 5.2], "450 to 500": [5.0, 0.308, 3.7, 0.28, 4.7], "500 to 550": [4.8, 0.324, 3.4, 0.27, 3.9], "550 to 600": [3.5, 0.311, 2.2, 0.21, 3.4], "600 to 650": [2.3, 0.302, 1.2, 0.16, 2.5], "650 to 700": [1.4, 0.158, 0.4, 0.1, 1.5], "700 to 750": [1.3, 0.097, 0.2, 0.07, 1.1], "750 to 800": [0.9, 0.008, 0.0, 0.05, 0.3], "800 to 850": [0.4, 0.006, 0.0, 0.03, 0.2], "850 to 900": [0.1, 0.006, 0.0, 0.04, 0.1]}}, "dielectric_response": {"method": "Perturbation theory in r²SCAN+rVV10 by our DFT code, on a shifted 2×2×2 mesh, with the ions' part from the harmonic modes at Γ. One soft mode can dominate that part in a cell, so these are medians over every cell.", "known_error": "These weren't themselves checked against measurements. In 356 oxide cells both constants were a median 2% above those of a method in VASP, whose static constant erred by about 25% against measured oxides. That one was 1.6 to 1.8 times too high for five of nine films with much La or Zr, and only 0.4 to 0.6 of the four highest measured constants, those of Nb₂O₅, SrTa₂O₆, LaLuO₃ and a bismuth borate.", "electronic_dielectric_constant": 4.26, "static_dielectric_constant": 24.7, "mean_born_charges_e": {"La": 4.13, "O": -2.61, "Ta": 5.52, "Zr": 4.94}}, "notes_on_the_results": {"remarks": ["2 of the 6 melts showed Bragg peaks at first, and ended amorphous only when cooled again, faster."]}, "run_times": ["r²SCAN+rVV10 relaxation, perturbation theory with a field and Allen–Feldman sums in our DFT code, 6 runs (99 to 100 atoms): 736 to 801 s each on 16 vCPUs (AMD EPYC)."]}